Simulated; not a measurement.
{"formula": "C12H8CdI2N4O", "space_group": "P2_1", "property": "relaxed structure and formation energy", "method": {"name": "r²SCAN+rVV10", "program": "dft", "known_error": "On molecular and organic crystals with hydrogen in our tests, none with a Hubbard U, it put 14 formation energies 0.1 eV per atom below their measured enthalpies, and made volumes 5% too small, on average. Its competing phases and elements may have used any of our builds. Put on one zero, their energies agreed within 0.13 meV per atom in nine of ten, but about one magnetic run in fifty ended in another state."}, "notes": ["The values with spin–orbit coupling rest on a further run, with no atom moved. All the others leave it out.", "The hull is built from a list of measured and predicted phases of these elements, in the same method. Most of those were relaxed by a learned potential and then loosely by DFT, which in a few left the potential's cell as it was.", "The formation energy leaves out zero-point energy, which matters with so much hydrogen.", "An organic compound can lie far above the hull and still keep, since its bonds change only over high barriers.", "The groups are judged by their atoms' distances, and leave out bonds to metals.", "A label such as C1 counts that element's sites, in the structure's order.", "The formation energy is relative to hcp Cd, graphite, O₂ molecules, N₂ molecules, H₂ molecules and solid I₂.", "Our list of phases has no other structure of this formula, so none was compared.", "The gap in r²SCAN+rVV10 is typically 20 to 30% too narrow, by our tests.", "With spin–orbit coupling a gap in r²SCAN+rVV10 is usually too narrow, so it needn't be nearer the real one than the gap without."], "caution": "Some of these results are doubtful; see the notes after them.", "structure": {"cell": {"a": 6.912, "b": 14.027, "c": 8.768, "beta": 112}, "sites": [["Cd", "2a", 0.0517, -0.0014, 0.4938], ["C", "2a", 0.0199, 0.7558, 0.1356], ["C", "2a", 0.0524, 0.813, 0.2711], ["C", "2a", 0.086, 0.2941, 0.0207], ["C", "2a", 0.1141, 0.2358, 0.1629], ["C", "2a", 0.1225, 0.4388, 0.8915], ["C", "2a", 0.159, 0.3875, 0.0348], ["C", "2a", 0.2063, 0.1976, 0.4128], ["C", "2a", 0.3007, 0.2017, 0.5902], ["C", "2a", 0.3585, 0.1188, 0.8287], ["C", "2a", 0.4144, 0.28, 0.6736], ["C", "2a", 0.477, 0.1933, 0.9229], ["C", "2a", 0.4966, 0.7752, 0.156], ["O", "2a", 0.2244, 0.2686, 0.3169], ["N", "2a", 0.0166, 0.4031, 0.7416], ["N", "2a", 0.0388, 0.1509, 0.1645], ["N", "2a", 0.0988, 0.1265, 0.3266], ["N", "2a", 0.271, 0.1228, 0.6655], ["H", "2a", 0.0781, 0.6833, 0.1516], ["H", "2a", 0.1373, 0.7865, 0.3946], ["H", "2a", 0.1767, 0.5115, 0.8966], ["H", "2a", 0.2417, 0.4198, 0.1537], ["H", "2a", 0.3326, 0.0535, 0.8847], ["H", "2a", 0.4076, 0.8346, 0.0849], ["H", "2a", 0.4314, 0.3424, 0.6066], ["H", "2a", 0.4544, 0.6871, 0.9442], ["I", "2a", 0.2681, 0.8583, 0.7173], ["I", "2a", 0.3387, 0.5511, 0.5148]], "relaxed_in": "r²SCAN+rVV10", "before_relaxation": {"source": "a measured one from the Crystallography Open Database", "space_group": "P2_1", "cell": {"a": 7.057, "b": 14.116, "c": 8.743, "beta": 112.36}, "sites": [["Cd", "2a", 0.0497, 0, 0.4914], ["C", "2a", 0.0178, 0.7582, 0.1343], ["C", "2a", 0.051, 0.8157, 0.2698], ["C", "2a", 0.0868, 0.2942, 0.0212], ["C", "2a", 0.1152, 0.2338, 0.1643], ["C", "2a", 0.12, 0.4383, 0.8969], ["C", "2a", 0.1559, 0.3855, 0.0369], ["C", "2a", 0.2138, 0.1965, 0.4157], ["C", "2a", 0.3078, 0.1995, 0.593], ["C", "2a", 0.3646, 0.1195, 0.8301], ["C", "2a", 0.4182, 0.2775, 0.6735], ["C", "2a", 0.476, 0.1935, 0.9204], ["C", "2a", 0.495, 0.7736, 0.1545], ["O", "2a", 0.2289, 0.2672, 0.319], ["N", "2a", 0.0159, 0.4046, 0.7492], ["N", "2a", 0.044, 0.1508, 0.1633], ["N", "2a", 0.1077, 0.1255, 0.3275], ["N", "2a", 0.2786, 0.1232, 0.6659], ["H", "2a", 0.0655, 0.6962, 0.1481], ["H", "2a", 0.121, 0.7919, 0.3756], ["H", "2a", 0.1715, 0.4996, 0.9073], ["H", "2a", 0.2262, 0.4115, 0.1409], ["H", "2a", 0.3482, 0.0655, 0.8846], ["H", "2a", 0.4202, 0.8242, 0.0927], ["H", "2a", 0.4342, 0.3303, 0.6158], ["H", "2a", 0.466, 0.689, 0.9649], ["I", "2a", 0.2584, 0.8625, 0.7136], ["I", "2a", 0.326, 0.5535, 0.5217]]}}, "values": {"formation_energy_eV_per_atom": -0.074, "energy_above_hull_meV_per_atom": 259, "cohesive_energy_eV_per_atom": 4.98, "band_gap_eV": 2.14, "gap_is_direct": false, "least_direct_gap_eV": 2.19, "density_g_per_cm3": 2.49, "volume_Å3_per_atom": 14.07, "magnetic_order": "none", "formation_energy_with_spin_orbit_eV_per_atom": -0.072, "band_gap_with_spin_orbit_eV": 1.94, "least_direct_gap_with_spin_orbit_eV": 1.98, "covalent_groups_of_non_metals_per_formula_unit": {"C12H8N4O": 1}, "dimensions_of_bonding": 1, "is_polar": true, "nearest_neighbours_Å": {"C–H": 1.08, "C–N": 1.3, "C–O": 1.34, "C–C": 1.38, "Cd–N": 2.36, "Cd–I": 2.77}, "neighbours": {"Cd": "3 N (1 at 2.36, 1 at 2.41 and 1 at 2.43 Å) and 2 I at 2.77 and 2.78 Å [CdN₃I₂ square pyramid]", "C1, C6, C10, C11 and C12": "1 H at 1.08 Å and 2 C at 1.38 to 1.40 Å (C–C–C 118 to 119°)", "C2, C5 and C9": "1 H at 1.08 to 1.09 Å, 1 N at 1.33 to 1.34 Å and 1 C at 1.38 to 1.39 Å (N–C–C 122 to 123°)", "C3": "3 C (1 at 1.39, 1 at 1.40 and 1 at 1.44 Å)", "C4 and C7": "1 N at 1.30 Å, 1 O at 1.34 to 1.36 Å and 1 C at 1.44 Å", "C8": "1 N at 1.34 Å and 2 C at 1.39 and 1.44 Å", "O": "2 C at 1.34 and 1.36 Å (103° apart)", "N1 and N4": "2 C at 1.33 to 1.34 Å (118 to 119° apart) and 1 Cd at 2.36 to 2.43 Å", "N2": "1 C at 1.30 Å and 1 N at 1.37 Å (C–N–N 106°)", "N3": "1 C at 1.30 Å, 1 N at 1.37 Å (C–N–N 107°) and 1 Cd at 2.41 Å", "H1, H2, H3, H4, H5, H6, H7 and H8": "1 C at 1.08 to 1.09 Å", "I1 and I2": "1 Cd at 2.77 to 2.78 Å"}, "lowest_mixture_of_other_formulas": [{"formula": "C", "share_of_atoms": 0.413}, {"formula": "Cd(NH3)2I2", "space_group": "C2/m", "share_of_atoms": 0.337, "formation_energy_eV_per_atom": -0.53, "structure_is_by_analogy": true}, {"formula": "NH4CH2O2N", "space_group": "Ibam", "share_of_atoms": 0.112, "formation_energy_eV_per_atom": -0.731, "structure_is_from": "the Materials Project"}, {"formula": "NH4I", "space_group": "P4/nmm", "share_of_atoms": 0.061, "formation_energy_eV_per_atom": -0.499, "structure_is_from": "the Materials Project"}, {"formula": "N2", "space_group": "P4_2/mnm", "share_of_atoms": 0.051, "formation_energy_eV_per_atom": -0.047, "structure_is_from": "the Materials Project"}, {"formula": "CdCO3", "space_group": "R-3c", "share_of_atoms": 0.025, "formation_energy_eV_per_atom": -1.547, "structure_is_from": "the Materials Project"}], "energy_above_that_mixture_meV_per_atom": 259}, "measured": ["Measured at an unlisted temperature: a = 7.057 Å, b = 14.116 Å, c = 8.743 Å and β = 112.36° (Wang et al., Dalton transactions, 2005; COD 7008069). The relaxed volume is 2.1% smaller. In the measured cell, the relaxed fractional coordinates put every atom but H within 0.13 Å of its measured place, and every H within 0.21 Å. A measured place of H is often rough, above all where it was found with X-rays, which hardly see H and put it too near the atom that it is bonded to. One C atom's nearest N in the measured crystal lies at 1.31 Å, and in the relaxed one those two lie 1.34 Å apart. Either the calculation or the measurement may be at fault, since published coordinates are often much less sure than the cell."], "notes_on_the_results": {"notes": ["DFT reaches this structure both by itself and after a learned potential has taken the relaxation's first steps. No distortion of lower symmetry was looked for, except any that an order of spins or orbitals brings, so the crystal may be unstable against one.", "The strongest bonds, judged by their lengths, form chains, and the shortest contact between those is H–I at 3.02 Å. Between atoms other than H it is C–C at 3.24 Å.", "No moments survive from a start with parallel spins.", "The band gap is indirect, from the zone-boundary point k = (0.5, 0, −0.5) to the zone-boundary point k = (0, 0, 0.5). The least direct gap lies at the zone-boundary point k = (0, 0, 0.5). Here k is in the reciprocal axes of the conventional cell.", "Its band edges weren't searched for again with spin–orbit coupling, so its gap with that may be too wide."]}, "run_times": {"relaxation_and_ground_state": ["The learned potential PET-MAD, first guess at the structure, which DFT may not use (56 atoms): 25 s on 4 vCPUs (Intel Xeon).", "r²SCAN+rVV10 single point, 3 runs (56 atoms): from 10 s (8 k-points) to 25 s (12 k-points, spin-polarised) on 16 vCPUs (AMD EPYC), summing to 58 s.", "r²SCAN+rVV10 relaxation, 3 runs (56 atoms): from 26 s (8 k-points, 9 steps) to 64 s (12 k-points, 12 steps) on 16 vCPUs (AMD EPYC), summing to 2.2 min.", "r²SCAN+rVV10 single point with band energies, 3 runs (56 atoms, 12 k-points): from 41 s (bands at 28 k-points) to 74 s (bands at 82 k-points) on 16 vCPUs (AMD EPYC), summing to 2.9 min.", "r²SCAN+rVV10+SOC single point with band energies (56 atoms, 8 k-points, bands at 13 k-points): 53 s on 16 vCPUs (AMD EPYC).", "Together these used 1.9 vCPU-hours."]}}